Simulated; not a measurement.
{"formula": "Gd4CoI5", "space_group": "P-1", "property": "relaxed structure and formation energy", "method": {"name": "r²SCAN+rVV10", "program": "our DFT code", "known_error": "On compounds with a large volume per atom in our tests, it missed measured formation enthalpies by 0.06 eV per atom and volumes by 1.7% on average. Its competing phases and elements may have used any of our builds. Put on one zero, their energies agreed within 0.13 meV per atom in nine of ten, but about one magnetic run in fifty ended in another state."}, "notes": ["The values with spin–orbit coupling rest on a further run, with no atom moved and the spins started along c. All the others leave it out. In our tests on six compounds, our DFT code and VASP differed by 0.01 eV per atom on average in the coupling's effect on the formation energy.", "The hull is built from a list of measured and predicted phases of these elements, in the same method. Most of those were relaxed by a learned potential and then loosely by DFT, which in a few left the potential's cell as it was.", "In our tests the cohesive energies of 22 transition metals missed by 0.4 eV per atom on average, and a compound carries its elements' errors in proportion.", "A label such as Gd1 counts that element's sites, in the structure's order.", "Without a U, r²SCAN+rVV10 can turn an insulating oxide or halide with moments into a metal.", "r²SCAN+rVV10 can give a metal moments that are too large, or that the real one lacks, and can choose the wrong order."], "caution": "Some of these results are doubtful; see the notes after them.", "values": {"formation_energy_eV_per_atom": -1.21, "energy_above_hull_meV_per_atom": 0, "cohesive_energy_eV_per_atom": 4.15, "band_gap_eV": 0.0, "states_at_fermi_level_per_eV_per_atom": 0.13, "unenhanced_sommerfeld_coefficient_mJ_per_K2_per_mol_of_atoms": 0.32, "density_g_per_cm3": 6.52, "volume_Å3_per_atom": 33.7, "magnetic_order": "antiferromagnetic", "kind_of_order_is_decided_in_this_method": true, "net_moment_μB_per_formula_unit": 0.0, "formation_energy_with_spin_orbit_eV_per_atom": -1.197, "band_gap_with_spin_orbit_eV": 0.0, "states_at_fermi_level_with_spin_orbit_per_eV_per_atom": 0.13, "dimensions_of_bonding": 3, "is_polar": false, "nearest_neighbours_Å": {"Gd–Co": 2.53, "Gd–I": 3.13}, "neighbours": {"Gd1": "1 Co at 2.53 Å, 5 I at 3.13 to 3.45 Å and 2 Gd at 3.68 and 3.70 Å", "Gd2": "2 Co at 2.68 and 2.90 Å, 4 I at 3.16 to 3.33 Å and 3 Gd (1 at 3.68, 1 at 3.70 and 1 at 3.72 Å)", "Co": "6 Gd (2 at 2.53, 2 at 2.68 and 2 at 2.90 Å) [octahedron, uneven bonds, angles 83 to 97°]", "I1": "4 Gd (2 at 3.26 and 2 at 3.33 Å)", "I2": "3 Gd (1 at 3.13, 1 at 3.14 and 1 at 3.16 Å)", "I3": "4 Gd at 3.18 to 3.45 Å"}, "lowest_mixture_of_other_formulas": [{"formula": "GdI2", "space_group": "R3m", "share_of_atoms": 0.675, "formation_energy_eV_per_atom": -1.533, "structure_is_from": "Alexandria"}, {"formula": "Gd2Co2I", "space_group": "P6_3/mmc", "share_of_atoms": 0.25, "formation_energy_eV_per_atom": -0.579, "structure_is_from": "the Materials Project"}, {"formula": "Gd", "share_of_atoms": 0.075}], "energy_above_that_mixture_meV_per_atom": -30}, "structure": {"cell": {"a": 4.168, "b": 8.815, "c": 9.656, "alpha": 102.87, "beta": 102.29, "gamma": 91.18}, "sites": [["Gd", "2i", 0.1374, 0.0715, 0.2761], ["Gd", "2i", 0.4735, 0.2103, 0.0004], ["Co", "1a", 0, 0, 0], ["I", "1c", 0, 0.5, 0], ["I", "2i", 0.3209, 0.655, 0.6592], ["I", "2i", 0.3361, 0.1727, 0.6516]], "relaxed_in": "r²SCAN+rVV10", "before_relaxation": {"source": "a guess, made by putting other elements into another crystal's structure, and relaxing or resizing it with learned potentials", "space_group": "C2/m", "cell": {"a": 19.385, "b": 4.166, "c": 9.038, "beta": 103.17}, "sites": [["Gd", "4i", 0.1301, 0, 0.0668], ["Gd", "4i", 0.4991, 0, 0.2112], ["Co", "2a", 0, 0, 0], ["I", "2c", 0, 0, 0.5], ["I", "4i", 0.3292, 0, 0.1664], ["I", "4i", 0.3354, 0, 0.6668]]}}, "notes_on_the_results": {"notes": ["DFT reaches this structure both by itself and after a learned potential has taken the relaxation's first steps. No distortion of lower symmetry was looked for, except any that an order of spins or orbitals brings, so the crystal may be unstable against one.", "The states at the Fermi level are averaged over about 0.1 eV. Its bands overlap so little that this average may be what gives it most of them, so they and the Sommerfeld coefficient are only rough.", "The crystal's relaxation began in space group C2/m with 10 atoms in the primitive cell, and didn't keep that symmetry.", "Through its 5 I, Gd1 shares edges with 4 Gd, and corners with 5 Gd (Gd–I–Gd 70 to 171°). Through its 4 I, Gd2 shares an edge with 1 Gd, and corners with 9 Gd (Gd–I–Gd 70 to 180°). That count leaves out Co.", "The formation energy is relative to ferromagnetic hcp Gd, ferromagnetic fcc Co (lower in r²SCAN+rVV10 than its usual form) and solid I₂.", "No other structure of this formula was found to lie lower.", "Against the structure on which the magnetic orders were first compared, the lowest one's relaxation strains the crystal by up to 1.2% and shifts atoms by up to 0.12 Å.", "Any gap is under 0.05 eV, as the valence and conduction bands touch or nearly do.", "With spin–orbit coupling any gap is at most 0.05 eV."]}, "run_times": {"relaxation_and_ground_state": ["The learned potential PET-OMat, first guess at the structure, which DFT may not use (10 atoms): 10 s on 4 vCPUs (AMD EPYC).", "Our DFT code, r²SCAN+rVV10 single point, 2 runs (10 atoms, 36 k-points, spin-polarised): 2.8 to 3.3 min each on 4 vCPUs (Intel Xeon).", "Our DFT code, r²SCAN+rVV10 single point (10 atoms, 60 k-points, spin-polarised, light settings): 35 s on 16 vCPUs (Intel Xeon).", "Our DFT code, r²SCAN+rVV10 relaxation, 4 runs (spin-polarised): from 28 s (10 atoms, 60 k-points, 5 steps) to 2.9 min (20 atoms, 72 k-points, 8 steps) on 16 vCPUs (Intel Xeon), summing to 7.0 min.", "Our DFT code, r²SCAN+rVV10 single point, 41 runs (spin-polarised): from 9 s (10 atoms, 60 k-points, light settings) to 3.1 min (20 atoms, 144 k-points) on 16 vCPUs, summing to 24 min.", "Our DFT code, r²SCAN+rVV10 single point with band energies, 2 runs (20 atoms, 144 k-points, spin-polarised): 3.9 min (bands at 29 k-points) and 7.0 min (bands at 194 k-points) on 16 vCPUs (Intel Xeon).", "Our DFT code, r²SCAN+rVV10 single point with density of states (20 atoms, 36 k-points, 288-point k-mesh for the density of states, spin-polarised): 14 min on 16 vCPUs (Intel Xeon).", "Our DFT code, r²SCAN+rVV10+SOC single point with density of states (20 atoms, 36 k-points, 288-point k-mesh for the density of states): 1.7 h on 16 vCPUs (Intel Xeon).", "Our DFT code, r²SCAN+rVV10+SOC single point with band energies (20 atoms, 36 k-points, bands at 13 k-points): 3.9 min on 16 vCPUs (Intel Xeon).", "Together these used 44 vCPU-hours."]}}